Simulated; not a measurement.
{"material": "amorphous SiO₂/largely crystalline HfO₂ with an oxide layer of 50% Li and 50% Ta", "family": "dipole layers between amorphous silica and largely crystalline hafnia", "design": {"dopant": "Li", "codopant": "Ta", "share": 50}, "added_cations_1e14_per_cm2": {"Li": 3.63, "Ta": 3.63}, "method": "Learned potentials made this structure. NEP89 quenched the two films, and PET-MAD relaxed them, and then, with every mass set to 25 u, melted the middle of the stack at 5000 K, held it at 3200 K for 4.5 ps, cooled it to 1400 K in 9 ps and then to 100 K, and relaxed it. r²SCAN at 500 eV (PAW, Γ point, dipole correction) then relaxed it for up to 12 steps, towards 0.12 eV/Å. Atoms tagged 0 stayed where the potentials put them, and those tagged 2 moved as one body. The undoped stacks' and crystalline oxides' values were calculated beforehand in the DFT code, with the same PAW files. A threshold shift is the vacuum step of a blank, which is the same stack with a layer of HfO₂, less this stack's.", "check_against_measurements": "This method missed its check: for six elements, differences between mean shifts were 0.32 V off, where 0.25 was allowed and predicting no change gives 0.44. That supports a large change's direction, and not its size. The other quantities are unchecked. No measured shift was compared for Li.", "limits": "There is no silicon channel, gate metal or fixed charge, and the layer was put at the interface by hand. The potentials have no explicit long-range electrostatics. PET-MAD's energies favour large dipoles more than r²SCAN's do, so it probably exaggerates differences between layers. The slab's free faces can set its gap. The melt's height is fixed by an assumed volume for each oxide, which the added thickness mostly repeats.", "note": "This is one small glass. Its step scatters from glass to glass by 0.6 to 1.2 V, depending on the layer, so only the mean of many is a prediction. A state's shares are as the DFT code divides it among the atoms, and another division would give other shares.", "zero_of_the_shifts": "The blank only adds HfO₂ to HfO₂, which should shift nothing, yet its vacuum step lies 0.26 ± 0.05 V from that of the stack with no layer, for an unknown cause. So the zero of these shifts is unsure by about that much, and those from the blank were mostly more negative than the measured ones.", "threshold_shift_of_all_cells_V": {"mean": -0.584, "standard_error": 0.069, "cells": 128, "mean_from_the_stack_with_no_layer": -0.319}, "r2SCAN": {"vacuum_step_hafnia_less_silica_eV": -0.571, "slab_gap_eV": 3.091, "highest_filled_state_shares": {"Si": 0.0, "O": 0.95, "Hf": 0.05, "Ta": 0.0, "Li": 0.0}, "lowest_empty_state_shares": {"Si": 0.02, "O": 0.37, "Hf": 0.01, "Ta": 0.61, "Li": 0.0}, "threshold_shift_V": -1.035, "largest_force_left_eV_per_angstrom": 0.036, "dopants": {"Li": {"effective_coordination_number": 3.48, "oxygen_bond_angstrom": 1.983, "share_of_its_oxygens_on_Si": 0.33, "share_of_its_oxygens_on_Hf": 0.73}, "Ta": {"effective_coordination_number": 4.54, "oxygen_bond_angstrom": 1.917, "share_of_its_oxygens_on_Si": 0.53, "share_of_its_oxygens_on_Hf": 0.35}}, "Si_O_Si_bridges": 40, "oxygens_on_one_Si": 16, "O_O_bonds": 0}, "structure_from_the_learned_potentials": {"cell_angstrom": [10.5, 10.5, 29.0], "elements": "Si Si O O Si O O Si O Si Si Si O O O O Si Si O O O O Si O O O O O Si O Si O O O O O Si O Si O Si O O O O O O O O O Si O Si Si Si Si O Si O O O O O Si Si O O O O O O Si O Hf O Hf O O O O O O O O O Hf O Hf Hf O O O O O O Hf Hf O Hf Hf O O O O O O Hf Hf O Hf Hf Hf O O Hf O Hf O O Hf O Hf O O Hf Hf O Hf O O O O O O Hf O O O O Hf O Hf O O O O Ta O O Li Ta O O O Ta O O Li Ta Li O O O Li", "tags": "01100001000110100010110101011010010101101011100000010111000111101101010122212111112121121221121211112112222111212221222222221211222111221122111111111111111111111111", "positions_angstrom": [[4.136, 7.156, 6.526], [10.011, 3.662, 14.925], [7.6, 2.753, 11.323], [8.192, 3.64, 8.844], [0.783, 10.255, 6.178], [3.46, 0.611, 9.21], [5.888, 6.121, 8.744], [2.85, 6.403, 10.816], [10.328, 5.417, 8.122], [1.398, 2.364, 6.671], [1.23, 7.497, 6.097], [7.186, 9.754, 12.494], [0.423, 9.184, 14.924], [1.045, 3.868, 6.247], [2.58, 2.742, 10.242], [9.166, 0.664, 9.043], [3.33, 0.616, 7.602], [4.938, 7.411, 9.141], [3.687, 7.958, 15.954], [4.761, 0.127, 7.063], [6.391, 0.495, 11.734], [8.071, 7.417, 15.767], [5.347, 4.935, 7.722], [3.042, 0.6, 11.838], [4.253, 4.158, 8.631], [0.857, 3.543, 15.807], [7.31, 9.97, 7.278], [1.541, 6.373, 9.871], [2.581, 0.542, 13.383], [4.71, 5.647, 6.406], [8.638, 3.548, 10.399], [0.608, 2.029, 8.052], [0.932, 1.259, 5.542], [1.02, 0.629, 10.224], [3.703, 7.352, 8.084], [3.525, 4.955, 11.031], [5.804, 9.42, 7.347], [5.083, 2.772, 10.875], [9.063, 5.363, 12.728], [8.168, 1.87, 6.897], [10.455, 1.538, 9.442], [9.794, 10.191, 6.774], [9.39, 2.122, 14.815], [9.404, 8.623, 17.791], [0.199, 8.986, 12.017], [0.265, 6.257, 5.653], [1.03, 7.616, 7.726], [5.348, 8.243, 6.279], [2.071, 10.156, 7.196], [5.714, 8.797, 8.85], [7.937, 3.423, 7.27], [10.049, 2.762, 10.401], [8.584, 0.428, 7.521], [2.54, 1.13, 10.415], [3.916, 3.655, 10.161], [9.492, 8.091, 11.39], [6.418, 3.913, 7.094], [10.377, 4.962, 6.56], [2.784, 7.264, 5.669], [4.148, 7.363, 10.536], [2.625, 9.387, 13.746], [8.858, 4.968, 11.157], [10.135, 4.36, 13.459], [0.256, 6.779, 8.891], [8.27, 8.763, 16.594], [7.734, 5.474, 13.597], [2.973, 2.084, 6.973], [9.712, 7.551, 9.855], [0.846, 8.879, 5.326], [9.82, 6.859, 12.556], [8.918, 4.305, 6.315], [6.222, 2.108, 11.846], [3.447, 0.411, 23.61], [10.067, 7.409, 22.146], [5.933, 2.159, 21.846], [8.322, 5.598, 19.526], [5.93, 5.658, 21.853], [1.964, 7.46, 19.783], [4.454, 9.17, 18.087], [6.35, 3.605, 16.182], [9.718, 5.694, 18.142], [4.674, 2.188, 18.028], [0.681, 9.157, 21.854], [1.608, 8.833, 17.69], [0.679, 5.66, 21.859], [3.367, 5.856, 16.066], [7.355, 0.559, 19.012], [2.154, 2.16, 23.238], [8.715, 2.118, 19.52], [8.695, 3.908, 23.615], [8.656, 2.164, 21.65], [3.748, 3.804, 15.663], [5.696, 0.974, 16.027], [3.409, 2.166, 21.654], [9.679, 0.341, 20.025], [10.066, 3.909, 22.143], [3.239, 2.064, 19.579], [9.522, 2.468, 17.765], [0.379, 3.998, 17.803], [5.605, 0.328, 18.036], [5.931, 9.158, 21.851], [5.298, 6.11, 15.292], [9.786, 3.918, 19.983], [3.407, 9.157, 21.657], [3.445, 3.908, 23.612], [8.653, 5.658, 21.658], [2.153, 5.658, 23.243], [5.644, 7.428, 18.378], [2.628, 0.381, 16.247], [8.481, 9.2, 19.565], [2.152, 9.157, 23.241], [3.041, 9.168, 19.598], [8.695, 0.411, 23.605], [8.694, 7.409, 23.616], [7.402, 9.157, 23.239], [6.895, 5.755, 17.833], [10.07, 0.409, 22.137], [6.254, 3.908, 23.664], [3.404, 5.658, 21.656], [7.404, 2.16, 23.235], [3.444, 7.408, 23.611], [4.819, 0.409, 22.14], [6.256, 0.411, 23.664], [1.004, 3.907, 23.67], [0.583, 7.25, 18.425], [7.402, 5.657, 23.241], [4.532, 3.864, 19.98], [5.551, 4.06, 18.267], [1.006, 0.41, 23.664], [1.004, 7.411, 23.674], [6.254, 7.409, 23.667], [7.251, 7.484, 19.653], [1.897, 3.23, 18.718], [1.665, 5.799, 17.39], [4.816, 3.908, 22.139], [8.656, 9.155, 21.656], [4.687, 0.407, 19.959], [9.758, 7.479, 20.033], [0.682, 2.161, 21.851], [4.816, 7.407, 22.14], [2.142, 0.409, 19.559], [7.211, 5.604, 15.551], [8.013, 8.718, 11.462], [3.556, 1.545, 14.19], [1.699, 6.856, 14.802], [5.964, 2.561, 13.415], [9.794, 0.309, 14.402], [1.019, 0.941, 13.67], [4.605, 7.503, 20.024], [2.299, 2.307, 15.687], [5.09, 2.471, 15.109], [7.271, 3.715, 19.304], [8.65, 10.128, 15.79], [2.317, 6.973, 12.228], [2.232, 9.176, 15.972], [6.896, 9.021, 17.494], [8.929, 4.421, 15.841], [8.166, 2.679, 16.389], [1.25, 7.952, 13.376], [5.28, 8.011, 14.603], [6.327, 9.023, 13.556], [8.58, 0.042, 13.077], [4.362, 5.775, 17.88], [3.262, 5.937, 19.804]]}, "structure_after_r2SCAN": {"cell_angstrom": [10.5, 10.5, 29.0], "elements": "Si Si O O Si O O Si O Si Si Si O O O O Si Si O O O O Si O O O O O Si O Si O O O O O Si O Si O Si O O O O O O O O O Si O Si Si Si Si O Si O O O O O Si Si O O O O O O Si O Hf O Hf O O O O O O O O O Hf O Hf Hf O O O O O O Hf Hf O Hf Hf O O O O O O Hf Hf O Hf Hf Hf O O Hf O Hf O O Hf O Hf O O Hf Hf O Hf O O O O O O Hf O O O O Hf O Hf O O O O Ta O O Li Ta O O O Ta O O Li Ta Li O O O Li", "tags": "01100001000110100010110101011010010101101011100000010111000111101101010122212111112121121221121211112112222111212221222222221211222111221122111111111111111111111111", "positions_angstrom": [[4.136, 7.156, 6.526], [9.85, 3.775, 14.822], [7.596, 2.8, 11.341], [8.192, 3.64, 8.844], [0.783, 10.255, 6.178], [3.46, 0.611, 9.21], [5.888, 6.121, 8.744], [2.827, 6.449, 10.835], [10.328, 5.417, 8.122], [1.398, 2.364, 6.671], [1.23, 7.497, 6.097], [7.104, 9.815, 12.358], [0.285, 9.306, 14.789], [1.045, 3.868, 6.247], [2.555, 2.773, 10.2], [9.166, 0.664, 9.043], [3.33, 0.616, 7.602], [4.938, 7.411, 9.141], [3.533, 8.035, 15.87], [4.761, 0.127, 7.063], [6.316, 0.564, 11.616], [7.86, 7.542, 15.626], [5.347, 4.935, 7.722], [3.028, 0.666, 11.814], [4.253, 4.158, 8.631], [0.681, 3.649, 15.716], [7.31, 9.97, 7.278], [1.518, 6.399, 9.888], [2.457, 0.653, 13.322], [4.71, 5.647, 6.406], [8.63, 3.578, 10.396], [0.608, 2.029, 8.052], [0.932, 1.259, 5.542], [1.014, 0.647, 10.208], [3.703, 7.352, 8.084], [3.471, 4.985, 11.041], [5.804, 9.42, 7.347], [5.072, 2.838, 10.822], [8.937, 5.474, 12.643], [8.168, 1.87, 6.897], [10.443, 1.555, 9.443], [9.794, 10.191, 6.774], [9.226, 2.245, 14.657], [9.136, 8.778, 17.646], [0.129, 9.052, 11.857], [0.265, 6.257, 5.653], [1.03, 7.616, 7.726], [5.348, 8.243, 6.279], [2.071, 10.156, 7.196], [5.714, 8.797, 8.85], [7.937, 3.423, 7.27], [10.036, 2.781, 10.402], [8.584, 0.428, 7.521], [2.528, 1.165, 10.386], [3.88, 3.7, 10.154], [9.403, 8.161, 11.276], [6.418, 3.913, 7.094], [10.377, 4.962, 6.56], [2.784, 7.264, 5.669], [4.14, 7.378, 10.53], [2.519, 9.498, 13.685], [8.806, 5.037, 11.076], [10.021, 4.493, 13.373], [0.256, 6.779, 8.891], [8.018, 8.904, 16.438], [7.584, 5.578, 13.47], [2.973, 2.084, 6.973], [9.66, 7.568, 9.772], [0.846, 8.879, 5.326], [9.686, 6.972, 12.477], [8.918, 4.305, 6.315], [6.188, 2.17, 11.797], [3.138, 0.579, 23.456], [9.758, 7.577, 21.992], [5.624, 2.328, 21.692], [8.036, 5.777, 19.372], [5.622, 5.827, 21.7], [1.672, 7.623, 19.642], [4.165, 9.344, 17.927], [6.193, 3.724, 16.063], [9.439, 5.855, 18.003], [4.406, 2.334, 17.869], [0.372, 9.325, 21.7], [1.342, 8.98, 17.537], [0.37, 5.828, 21.706], [3.133, 5.958, 15.947], [7.078, 0.709, 18.863], [1.845, 2.328, 23.084], [8.432, 2.28, 19.372], [8.386, 4.076, 23.461], [8.347, 2.333, 21.497], [3.582, 3.93, 15.597], [5.508, 1.098, 15.905], [3.1, 2.334, 21.5], [9.391, 0.504, 19.875], [9.757, 4.077, 21.989], [2.968, 2.217, 19.43], [9.26, 2.602, 17.624], [0.102, 4.156, 17.688], [5.337, 0.478, 17.899], [5.622, 9.326, 21.697], [5.103, 6.185, 15.131], [9.511, 4.077, 19.822], [3.098, 9.325, 21.504], [3.136, 4.077, 23.459], [8.344, 5.826, 21.504], [1.844, 5.826, 23.089], [5.353, 7.597, 18.2], [2.466, 0.501, 16.118], [8.215, 9.364, 19.422], [1.844, 9.326, 23.088], [2.759, 9.329, 19.454], [8.386, 0.58, 23.451], [8.385, 7.577, 23.462], [7.093, 9.326, 23.085], [6.628, 5.908, 17.677], [9.761, 0.578, 21.984], [5.945, 4.076, 23.51], [3.095, 5.826, 21.502], [7.095, 2.328, 23.081], [3.135, 7.576, 23.457], [4.51, 0.578, 21.986], [5.947, 0.579, 23.51], [0.695, 4.076, 23.516], [0.31, 7.402, 18.279], [7.093, 5.826, 23.087], [4.26, 4.022, 19.821], [5.281, 4.203, 18.123], [0.698, 0.578, 23.51], [0.695, 7.579, 23.52], [5.945, 7.578, 23.513], [6.958, 7.662, 19.469], [1.636, 3.388, 18.574], [1.405, 5.943, 17.264], [4.507, 4.077, 21.985], [8.347, 9.323, 21.502], [4.405, 0.569, 19.813], [9.466, 7.639, 19.879], [0.373, 2.329, 21.697], [4.508, 7.575, 21.986], [1.864, 0.57, 19.391], [7.009, 5.722, 15.428], [7.928, 8.794, 11.311], [3.385, 1.706, 14.115], [1.515, 6.989, 14.718], [5.878, 2.618, 13.346], [9.649, 0.431, 14.281], [0.884, 1.032, 13.521], [4.319, 7.672, 19.851], [2.158, 2.469, 15.658], [4.935, 2.603, 15.008], [6.993, 3.876, 19.161], [8.464, 10.242, 15.615], [2.279, 7.072, 12.217], [2.092, 9.287, 15.874], [6.621, 9.18, 17.286], [8.759, 4.54, 15.723], [7.956, 2.795, 16.238], [1.128, 8.079, 13.275], [5.097, 8.065, 14.392], [6.252, 9.077, 13.419], [8.498, 0.114, 12.917], [4.102, 5.92, 17.742], [2.978, 6.1, 19.647]]}, "run_times": ["melt and quench of 2 cells with the learned potential PET-MAD, 64 runs (164 atoms): 1,994 to 6,087 s each on 4 vCPUs (AMD EPYC, Intel Xeon).", "r²SCAN relaxation, 128 runs (164 atoms): 133 to 857 s each on 16 vCPUs (AMD EPYC, Intel Xeon).", "HSE06 single point, 4 runs (164 atoms): 592 to 781 s each on 16 vCPUs (AMD EPYC, Intel Xeon)."]}